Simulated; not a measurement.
{"formula": "MgZr2Ir2", "space_group": "P4/mbm", "property": "electric field gradients and quadrupole couplings", "method": {"name": "r²SCAN", "program": "dft", "known_error": "These runs use's own PAW data, which differ from the ground state's."}, "notes": ["The gradients are for atoms at rest. Vzz is the tensor's principal value of largest size. A coupling is the size of eQVzz/h, for the isotope's tabulated quadrupole moment Q (Stone, IAEA, INDC(NDS)-0833, 2021).", "Spin–orbit coupling is left out, which can move the gradients at and beside Ir. In our tests it moved some heavy elements' by next to nothing, and Bi's in Bi₂Se₃ by over half."], "caution": "Some of these results are doubtful; see the notes after them.", "structure": {"cell": {"a": 7.745, "c": 3.164}, "sites": [["Mg", "2a", 0, 0, 0], ["Zr", "4h", 0.1575, 0.6575, 0.5], ["Ir", "4g", 0.3607, 0.8607, 0]], "relaxed_in": "r²SCAN", "starting_structure": "a calculated one from the Alexandria database"}, "values": {"sites": {"Mg": {"Vzz_1e21_V_per_m2": 2.63, "asymmetry": 0.0, "isotope": "25Mg", "quadrupole_coupling_size_MHz": 12.6, "highest_NQR_line_MHz": 3.79}, "Zr": {"Vzz_1e21_V_per_m2": 7.23, "asymmetry": 0.51, "isotope": "91Zr", "quadrupole_coupling_size_MHz": 30.8, "highest_NQR_line_MHz": 8.83}, "Ir": {"Vzz_1e21_V_per_m2": 10.0, "asymmetry": 0.08, "Vzz_axis": "along c", "isotope": "191Ir", "quadrupole_coupling_size_MHz": 197, "highest_NQR_line_MHz": 98.7}}}, "ground_state": {"method": "r²SCAN", "program": "dft", "energy_above_hull_meV_per_atom": 54, "magnetic_order": "none"}, "notes_on_the_results": {"notes": ["By Löwdin's projections in the DFT code, Ir's d orbitals hold 8.11 electrons, and dxy + dx²−y² − (dxz + dyz)/2 − dz² is +0.11, with z along the axis of Vzz. These counts move charge from anions to cations, so they compare only between sites with like neighbours, and to about 0.03 electron. A positive imbalance makes Vzz more positive, but uneven p orbitals, which aren't counted, often outweigh it.", "The gradient at Ir is less sure than the known error says.", "At Mg and Zr, a coarser mesh of k-points may change the gradient by up to a quarter, or by 0.04 × 10²¹ V/m² where it is small."]}, "run_times": {"this_property": ["r²SCAN single point with electric field gradients (10 atoms, 2,106 k-points): 68 s on 4 vCPUs (Intel Xeon).", "r²SCAN single point with electric field gradients on a coarser k-mesh as a check (10 atoms, 980 k-points): 25 s on 4 vCPUs (Intel Xeon).", "r²SCAN single point (10 atoms, 450 k-points): 50 s on 4 vCPUs (Intel Xeon).", "Together these used 9.5 vCPU-minutes."]}}